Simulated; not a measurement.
{"formula": "Zr2V3Ru", "space_group": "R-3m", "property": "electric field gradients and quadrupole couplings", "method": {"name": "r²SCAN", "program": "dft", "known_error": "In our tests on 74 crystals, none a known magnet or with a U, 83 quadrupole couplings lay typically 10% from the measured ones, but small ones can be far off, and in four salts with nearly degenerate d orbitals Fe's Mössbauer splittings were mostly 1.6 to 3 times too large."}, "notes": ["The gradients are for atoms at rest. Vzz is the tensor's principal value of largest size. A coupling is the size of eQVzz/h, for the isotope's tabulated quadrupole moment Q (Stone, IAEA, INDC(NDS)-0833, 2021).", "The gradients are those of the magnetic state, whose order, uneven filling of the orbitals or slight distortion can give a site a gradient or an asymmetry that the structure's symmetry forbids. Where it makes a site's atoms differ, the largest is given. An NQR line leaves out the hyperfine field of that order, which would split it."], "caution": "Some of these results are doubtful; see the notes after them.", "structure": {"cell": {"a": 5.255, "c": 12.409}, "sites": [["Zr", "6c", 0, 0, 0.3746], ["V", "9d", 0.5, 0, 0.5], ["Ru", "3a", 0, 0, 0]], "relaxed_in": "r²SCAN", "starting_structure": "a calculated one from the Alexandria database"}, "values": {"sites": {"Zr": {"Vzz_1e21_V_per_m2": -0.38, "asymmetry": 0.31, "isotope": "91Zr", "quadrupole_coupling_size_MHz": 1.61, "highest_NQR_line_MHz": 0.475}, "V": {"Vzz_1e21_V_per_m2": -1.42, "asymmetry": 0.08, "isotope": "51V", "quadrupole_coupling_size_MHz": 1.79, "highest_NQR_line_MHz": 0.383}, "Ru": {"Vzz_1e21_V_per_m2": 5.64, "asymmetry": 0.03, "isotope": "101Ru", "quadrupole_coupling_size_MHz": 62.8, "highest_NQR_line_MHz": 18.8}}}, "ground_state": {"method": "r²SCAN", "program": "dft", "energy_above_hull_meV_per_atom": 0, "magnetic_order": "ferrimagnetic", "kind_of_order_is_decided_in_this_method": false}, "notes_on_the_results": {"notes": ["Among the atoms of V, Vzz lies along 3 different directions.", "By Löwdin's projections, V's d orbitals hold 3.93 electrons, and dxy + dx²−y² − (dxz + dyz)/2 − dz² is −0.10, with z along the axis of Vzz. These counts move charge from anions to cations, so they compare only between sites with like neighbours, and to about 0.03 electron. A positive imbalance makes Vzz more positive, but uneven p orbitals, which aren't counted, often outweigh it.", "At Zr and Ru, a coarser mesh of k-points may change the gradient by up to a quarter, or by 0.04 × 10²¹ V/m² where it is small.", "The remaining notes are on the crystal's structure and ground state.", "The magnetic order is undecided, since the lowest states are too close to rank with confidence. DFT often gives a metal weak moments that the real one lacks, so this one's may not be real."]}, "run_times": {"this_property": ["r²SCAN single point with electric field gradients, 2 runs (6 atoms, spin-polarised): 1.7 min (1,872 k-points) and 2.9 min (16×16×16 k-mesh) on 16 vCPUs (Intel Xeon).", "r²SCAN single point (6 atoms, 1,024 k-points, spin-polarised): 54 s on 16 vCPUs (Intel Xeon).", "Together these used 87 vCPU-minutes."]}}